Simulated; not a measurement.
{"formula": "KNaGdNbO5", "space_group": "P4/nmm", "property": "lattice thermal conductivity", "of": {"temperature_K": 300}, "method": {"name": "the phonons' Boltzmann equation with three-phonon, four-phonon and isotope scattering but none by spins, and wave-like tunnelling between branches, on forces from r²SCAN", "program": "The DFT code, phono3py 4.13 and FourPhonon 1.3, with our own scripts for the force constants", "known_error": "In our test of r²SCAN near 300 K on 7 crystals with such strongly damped phonons, it was typically a factor of 1.4 from the measured value, and mostly too low. None of those was a metal or a magnet, or held hydrogen."}, "notes": ["The crystal is taken as perfectly ordered, and any mixing of its elements on one kind of site, as in a solid solution, would usually lower the conductivity, and greatly if their masses differ widely.", "The conductivity is a mean over directions, for the perfect lattice as it is at 0 K, whether or not that survives to this temperature.", "The force constants were fitted to the forces in 66 randomly displaced supercells, with Born charges found by perturbation theory with PBEsol, on the crystal as relaxed in that.", "The forces are those of the ferromagnetic state that was calculated, at 0 K. Heat that the spins carry is left out, and so is their scattering of phonons. That scattering would lower the lattice's part, above all where the spins are disordered. In our test at 300 K, MnF₂, MnO and MnTe, and NiO and Fe₂O₃ with a U, came out at 0.7 to 1.4 times their measured conductivities, but Cr₂O₃ at 3.4 times.", "The strongest bonds set the cubic forces' share, which says little of a loosely held atom.", "The carriers' medians are weighted by the heat that each mode carries, and that of the free path needn't be the product of the other two. These medians follow whichever modes still carry the heat, so more scattering can raise them.", "Branches are counted from the lowest at each wavevector.", "The phonons' mesh has 405 wavevectors, and a listed mode's share of the heat is that of all its equivalent wavevectors together. The modes nearest Γ also stand for the longer waves that the mesh misses, so their shares, and those of the lowest frequencies, depend on the mesh.", "Tunnelling between branches is in the conductivity, and is left out of the shares of the heat and of the medians.", "An element's sites are numbered in the order in which the structure lists them.", "The heat capacity and the diffusivity too are the vibrations' alone.", "Wavevectors q are in the reciprocal axes of the conventional cell.", "The remaining notes are on the crystal's structure and ground state.", "In a wide-gap oxide of Ti, V, Nb, Ta, Mo or W, the gap in r²SCAN is typically 0 to 15% below the measured edge of absorption, by our tests.", "r²SCAN can choose the wrong magnetic order, or give one to a crystal that really has none."], "caution": "Some of these results are doubtful; see the notes after them.", "structure": {"origin_choice": 2, "cell": {"a": 5.659, "c": 8.219}, "sites": [["K", "2a", 0.75, 0.25, 0], ["Na", "2c", 0.25, 0.25, 0.2415], ["Gd", "2b", 0.75, 0.25, 0.5], ["Nb", "2c", 0.25, 0.25, 0.74], ["O", "2c", 0.25, 0.25, 0.9643], ["O", "8j", 0.0179, 0.0179, 0.6675]], "relaxed_in": "r²SCAN", "starting_structure": "a calculated one from the Materials Project"}, "values": {"conductivity_W_per_m_K": 2.5, "conductivity_by_axis_W_per_m_K": {"a": 2.9, "b": 2.9, "c": 1.9}, "isotopically_pure_conductivity_W_per_m_K": 2.5, "conductivity_in_100_nm_grains_W_per_m_K": 2.0, "conductivity_by_axis_within_one_100_nm_grain_W_per_m_K": {"a": 2.2, "b": 2.2, "c": 1.4}, "frequency_below_which_heat_is_carried_in_100_nm_grains_cm-1": {"50%": 64, "90%": 389}, "percent_of_heat_by_the_lowest_three_branches_in_100_nm_grains": 53, "lattice_thermal_diffusivity_mm2_per_s": 1.1, "isochoric_heat_capacity_MJ_per_m3_K": 2.29, "heat_carriers": {"median_free_path_nm": 18, "median_speed_km_per_s": 2.5, "median_lifetime_ps": 6.8, "percent_of_heat_capacity_that_carries_half_the_heat": 0.58}, "frequency_below_which_heat_is_carried_cm-1": {"50%": 50, "90%": 331}, "percent_of_heat_by_frequency_cm-1": {"0 to 100": 75, "100 to 200": 9, "200 to 300": 5, "300 to 400": 4, "400 to 500": 2, "500 to 600": 2, "over 600": 3}, "percent_of_heat_by_branch": {"1": 20, "2": 20, "3": 24, "4": 3, "5": 5, "6": 2, "7 to 54": 26}, "modes_that_carry_the_most_heat": [{"branch": 3, "at": "q = (1/9, 0, 0)", "equivalent_wavevectors": 4, "frequency_cm-1": 41, "speed_km_per_s": 6.0, "lifetime_ps": 21, "percent_of_heat": 9.1}, {"branch": 3, "at": "q = (1/9, 0, 1/5)", "equivalent_wavevectors": 8, "frequency_cm-1": 52, "speed_km_per_s": 4.6, "lifetime_ps": 7.4, "percent_of_heat": 4.0}, {"branch": 2, "at": "q = (1/9, 0, 0)", "equivalent_wavevectors": 4, "frequency_cm-1": 17, "speed_km_per_s": 2.5, "lifetime_ps": 48, "percent_of_heat": 3.8}, {"branch": 1, "at": "q = (1/9, 0, 0)", "equivalent_wavevectors": 4, "frequency_cm-1": 17, "speed_km_per_s": 2.5, "lifetime_ps": 47, "percent_of_heat": 3.6}, {"branch": 1, "at": "q = (1/9, 0, 1/5)", "equivalent_wavevectors": 8, "frequency_cm-1": 26, "speed_km_per_s": 2.4, "lifetime_ps": 25, "percent_of_heat": 3.5}, {"branch": 3, "at": "q = (1/9, 1/9, 0)", "equivalent_wavevectors": 4, "frequency_cm-1": 50, "speed_km_per_s": 5.2, "lifetime_ps": 12, "percent_of_heat": 3.5}, {"branch": 3, "at": "q = (0, 0, 1/5)", "equivalent_wavevectors": 2, "frequency_cm-1": 39, "speed_km_per_s": 4.5, "lifetime_ps": 17, "percent_of_heat": 2.9}, {"branch": 2, "at": "q = (1/9, 1/9, 0)", "equivalent_wavevectors": 4, "frequency_cm-1": 36, "speed_km_per_s": 3.7, "lifetime_ps": 19, "percent_of_heat": 2.9}], "heat_capacity_weighted_anharmonic_linewidth_percent_of_frequency": 5.5, "cubic_forces_at_classical_thermal_displacements_percent_of_harmonic": 16, "four_phonon_percent_of_heat_carrying_phonons_scattering": 14, "tunnelling_percent_of_conductivity": 17}, "ground_state": {"method": "r²SCAN", "program": "dft", "energy_above_hull_meV_per_atom": 0, "magnetic_order": "ferromagnetic", "kind_of_order_is_decided_in_this_method": false}, "notes_on_the_results": {"notes": ["The conductivity would be 18% higher without four-phonon scattering, and unchanged in the relaxation-time approximation.", "Our own correction for the longest sound waves, which phono3py's mesh samples poorly, gives 14% of the conductivity.", "The grains' walls are taken to scatter every phonon. The conductivity in grains includes 0.43 W/(m K) of tunnelling, which was calculated again with the walls' scattering added to the modes' widths. The values by axis within one grain include tunnelling.", "Tunnelling isn't calculated again for the mean values without four-phonon scattering and with one isotope of each element, but is held at 0.43 W/(m K).", "By the fitted force constants, the lowest optical mode at Γ is 66 cm⁻¹, moving the atoms mostly along c, with 88% of its kinetic energy on K and 12% on Gd; and the lowest mode of the waves that double the cell, at M, is 18 cm⁻¹, moving the atoms mostly along c, with 65% of its kinetic energy on K and 20% on O (15% on O2). Under 40 cm⁻¹ the fit can be off by tens of cm⁻¹, and can hide a weak instability. A mode can be low because its atoms are heavy, so these shares needn't show which atom is held most loosely.", "At 300 K its phonons are strongly damped. Heat then also shifts their frequencies, which is left out, and can change the value by a third or more.", "In its harmonic spectrum, by frozen waves, a mode at Γ or on the zone's boundary is too soft, beside the calculation's noise, to be sure of its frequency or that it's real.", "The remaining notes are on the crystal's structure and ground state.", "The magnetic order is undecided, since the lowest states are too close to rank with confidence.", "The gap depends on the order: in r²SCAN and on the same k-points, another state, with opposed spins and no net moment, has a gap that is 0.31 eV wider."]}, "run_times": {"this_property": ["Drawing of randomly displaced supercells: 2 s on 4 vCPUs (AMD EPYC).", "r²SCAN single point, 70 runs (spin-polarised): from 12 s (72 atoms, 4 k-points) to 64 s (90 atoms, 2×2×2 k-mesh) on 16 vCPUs (AMD EPYC), summing to 33 min.", "PBEsol single point, 2 runs (18 atoms, spin-polarised): 12 s (36 k-points) and 21 s (150 k-points) on 4 vCPUs (AMD EPYC).", "PBEsol relaxation (18 atoms, 36 k-points, spin-polarised, 7 steps): 24 s on 4 vCPUs (AMD EPYC).", "PBEsol single point with band energies, 2 runs (18 atoms, 150 k-points, spin-polarised): 13 s (bands at 22 k-points) and 14 s (bands at 44 k-points) on 16 vCPUs (AMD EPYC).", "PBEsol DFPT permittivity and Born charges with their ground state (18 atoms, 36 k-points, further k-points of its own for the field's response, spin-polarised): 29 s on 16 vCPUs (AMD EPYC).", "phono3py and FourPhonon, phonon Boltzmann transport with three-phonon scattering and randomly sampled four-phonon processes, after a fit of force constants to given forces (18 atoms, 405 three-phonon q-points): 3.5 min on 16 vCPUs (AMD EPYC).", "Together these used 10 vCPU-hours."]}}